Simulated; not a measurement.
{"material": "amorphous Sb₅₆Te₄₄", "family": "selector and phase-change alloys", "design": {"base": "Te", "second": "Sb", "second_percent": 56, "third": null, "third_percent": 0, "fourth": null, "fourth_percent": 0}, "nominal_atomic_percent": {"Sb": 56.0, "Te": 44.0}, "method": "One cell of this glass, which learned potentials quenched from the melt and DFT then relaxed. One cell's values scatter about the glass's. The melts were cooled under a load, which was chosen to bring six trial glasses near their measured densities. So fast a quench leaves more disorder than a real glass has, and the composition may really crystallise or unmix. VASP then calculated the cells in r²SCAN+rVV10 at one k-point, without spin. A learned potential proposes how the ions follow a strain or a field, and directions in which it slides are pinned. That can leave one cell's modulus a fifth too high. The moduli are Voigt's averages, an upper bound. Neighbours are counted within 0.4 Å of the sum of their covalent radii but not across four-membered rings, and their means are over the atoms. The mean bond length averages each kind of bond's median. The formation energy is from the elements' crystals and molecules, with no correction. The electrons' responses are plain r²SCAN's. The spectrum is of independent electrons on a finer mesh, with the empty bands raised by HSE06's shift. Tauc's line is fitted where α is 100,000 to 400,000 per cm. The index is at 1550 nm, from that spectrum alone. The index leaves out the defects' absorption, below the Tauc gap or under 0.25 eV in r²SCAN. A nearly gapless cell's index can be a fifth from the others'.", "check_against_measurements": {"summary": "Against measurements on chalcogenide films and glasses, this method's mean error, and its root-mean-square error in a change, were: density 3% low and 4% (32 cases, and 1 with no value); Young's modulus 14% low and 20% (32 cases); index 7% high and 11% (18 cases); dielectric constant κ 4% high and 24% (8 cases, and 2 with no value); Tauc gap 22% low and 29% (27 cases). Over amorphous materials of all sorts, they were 1% high and 2% for 50 bond lengths, and 1% high and 13% for 53 coordination numbers. Between like materials the Tauc gap did no better than predicting no change. There were too few cases to judge dielectric constant κ. No formation energy or thermal conductivity was compared.", "properties": {"density": {"bar": "met", "least_change_taken_as_resolved": "10%"}, "Young's modulus": {"bar": "missed, with an error in a change of 20%, against a bar of 13% and 44% for predicting no change", "least_change_taken_as_resolved": "22%"}, "refractive index": {"bar": "missed, with an error in a change of 11%, against a bar of 3.5% and 22% for predicting no change", "least_change_taken_as_resolved": "13%"}, "mean bond length": {"bar": "missed, with an error in a change of 2.7% among films, against a bar of 2% and 22% for predicting no change", "least_change_taken_as_resolved": "4%"}, "mean coordination number": {"bar": "missed, with an error in a change of 13% (15% among films), against a bar of 10% and 69% for predicting no change", "least_change_taken_as_resolved": "17%"}}, "failed": {"Tauc gap, between like materials": "an error in a change of 29%, against a bar of 9% and 24% for predicting no change"}}, "atoms_in_the_cell": {"Sb": 56, "Te": 44}, "density_g_per_cm3": 5.955, "youngs_modulus_gpa": 22.715, "mean_coordination": 2.88, "mean_bond_length_angstrom": 2.908, "formation_energy_ev_per_atom": 0.042, "refractive_index": 5.61, "tauc_gap_ev": 0.508, "bulk_modulus_gpa": 18.839, "shear_modulus_gpa": 8.743, "hse06_gap_between_levels_at_gamma_ev": 0.681, "failures": ["It gave no response to a field. The electrons didn't reach self-consistency."], "structure_from_the_learned_potential": {"cubic_cell_side_angstrom": 14.963, "positions_angstrom": {"Sb": [[6.638, 8.063, 3.592], [2.68, 9.283, 6.896], [3.69, 5.079, 0.464], [7.767, 10.23, 9.59], [13.969, 5.76, 12.492], [10.32, 5.915, 2.088], [4.533, 3.946, 3.025], [7.09, 0.902, 1.278], [14.791, 0.526, 13.097], [12.916, 3.341, 0.196], [2.207, 2.638, 6.297], [10.55, 4.8, 14.405], [11.46, 0.922, 0.933], [13.953, 7.288, 10.079], [9.083, 2.097, 13.559], [1.266, 13.852, 0.039], [4.464, 10.628, 5.069], [9.645, 14.536, 7.139], [10.488, 10.027, 3.27], [4.488, 12.951, 11.868], [1.763, 3.987, 3.782], [4.191, 0.136, 4.804], [4.092, 12.887, 1.369], [8.349, 0.578, 4.748], [1.352, 14.359, 10.937], [11.745, 7.265, 13.527], [11.903, 11.03, 6.718], [14.027, 5.179, 8.045], [13.563, 1.917, 8.999], [13.784, 14.057, 9.528], [13.529, 14.854, 2.76], [7.995, 4.677, 5.707], [8.382, 3.437, 11.041], [12.628, 2.635, 11.872], [4.412, 9.203, 2.065], [12.201, 13.855, 13.913], [1.408, 2.794, 13.953], [6.214, 12.364, 8.094], [8.478, 8.57, 7.085], [8.472, 12.01, 11.744], [1.94, 1.776, 9.486], [1.327, 7.16, 13.524], [0.812, 10.926, 10.98], [6.474, 13.295, 5.001], [5.021, 4.896, 8.783], [11.672, 9.816, 10.222], [0.137, 9.434, 14.902], [1.875, 6.664, 5.359], [5.538, 2.802, 12.282], [4.647, 5.488, 11.661], [1.049, 5.946, 1.202], [0.096, 13.569, 6.996], [10.641, 1.94, 8.535], [4.293, 0.8, 1.916], [11.364, 2.504, 4.193], [5.339, 9.039, 10.674]], "Te": [[2.77, 14.0, 7.827], [4.786, 1.939, 9.455], [10.792, 0.422, 11.697], [3.66, 1.106, 13.57], [13.122, 10.151, 4.277], [1.917, 5.096, 7.984], [5.044, 8.024, 7.815], [14.554, 1.68, 6.058], [1.667, 8.252, 2.772], [5.239, 5.86, 5.054], [6.822, 12.708, 2.176], [12.747, 8.158, 1.071], [10.151, 12.014, 14.802], [2.71, 12.562, 3.889], [14.004, 12.519, 1.174], [9.049, 3.463, 2.827], [11.001, 4.731, 10.724], [10.897, 4.006, 6.597], [13.08, 4.375, 2.971], [10.456, 12.839, 2.507], [3.874, 11.264, 9.538], [1.653, 8.21, 10.276], [2.394, 11.367, 13.386], [6.076, 10.97, 13.134], [6.813, 3.515, 0.031], [6.957, 14.102, 10.206], [14.559, 10.746, 7.894], [11.14, 8.15, 7.933], [7.566, 9.865, 1.397], [8.936, 10.997, 5.522], [7.156, 14.824, 13.601], [10.488, 12.22, 9.333], [7.664, 6.876, 1.174], [11.911, 13.801, 5.692], [7.838, 5.556, 8.476], [9.485, 9.017, 11.842], [9.678, 7.081, 4.869], [13.561, 10.488, 12.73], [6.44, 2.001, 6.198], [14.042, 6.955, 5.834], [1.02, 1.168, 2.051], [1.625, 4.005, 11.359], [4.545, 7.641, 14.617], [7.482, 5.847, 12.248]]}}, "structure_relaxed_by_dft": {"cubic_cell_side_angstrom": 15.135, "positions_angstrom": {"Sb": [[6.682, 8.172, 3.57], [2.647, 9.237, 7.032], [3.535, 5.243, 0.409], [7.625, 10.421, 9.533], [14.209, 5.924, 12.679], [10.458, 6.082, 2.109], [4.478, 3.986, 2.9], [7.287, 0.996, 1.344], [14.99, 0.506, 13.159], [13.16, 3.432, 0.462], [2.002, 2.631, 6.209], [10.77, 4.812, 14.671], [11.749, 1.009, 1.237], [14.147, 7.431, 10.197], [9.246, 2.075, 13.805], [1.471, 13.964, 14.972], [4.796, 10.474, 5.505], [9.879, 14.59, 7.478], [10.817, 10.054, 3.359], [4.758, 13.486, 11.596], [1.633, 3.891, 3.594], [4.598, 0.131, 4.992], [4.25, 12.923, 1.667], [8.794, 0.507, 5.003], [1.303, 14.529, 10.934], [11.834, 7.271, 13.577], [12.109, 10.96, 6.972], [14.1, 5.454, 8.003], [13.633, 2.108, 9.202], [13.896, 14.403, 9.571], [13.946, 0.08, 3.001], [7.902, 4.709, 5.739], [8.603, 3.387, 11.227], [12.801, 2.617, 12.029], [4.573, 9.364, 1.875], [12.461, 14.137, 14.305], [1.541, 2.777, 13.86], [5.874, 12.176, 7.719], [8.537, 8.549, 7.189], [8.512, 12.116, 11.681], [2.018, 1.685, 9.32], [1.228, 7.567, 13.666], [0.756, 11.24, 11.004], [6.882, 13.46, 4.924], [4.955, 4.857, 8.847], [11.309, 9.311, 10.847], [15.037, 9.867, 14.894], [1.806, 6.976, 5.245], [5.647, 2.649, 12.287], [4.679, 5.321, 11.777], [0.933, 6.308, 1.155], [15.13, 13.835, 7.009], [10.762, 1.948, 8.678], [4.51, 0.72, 2.104], [11.41, 2.606, 4.263], [5.329, 9.324, 10.83]], "Te": [[2.716, 14.21, 7.816], [4.847, 1.855, 9.423], [11.059, 0.336, 12.038], [3.794, 1.057, 13.729], [13.4, 10.515, 4.318], [1.763, 5.137, 7.769], [4.944, 7.947, 8.118], [14.496, 1.758, 6.008], [1.715, 8.622, 2.65], [5.112, 5.888, 5.004], [7.075, 12.746, 2.168], [12.788, 8.379, 0.884], [10.378, 12.209, 14.882], [3.129, 12.554, 4.27], [14.556, 12.838, 1.436], [9.112, 3.67, 2.897], [11.101, 4.759, 10.915], [10.795, 3.994, 6.693], [13.144, 4.581, 3.132], [10.553, 12.782, 2.447], [3.789, 11.455, 9.584], [1.587, 8.463, 10.387], [2.368, 11.608, 13.575], [6.043, 11.452, 13.121], [6.884, 3.478, 15.038], [7.035, 14.321, 10.16], [14.841, 11.084, 8.058], [11.011, 7.909, 8.331], [7.776, 9.779, 1.328], [9.233, 10.945, 5.651], [7.401, 14.956, 13.912], [11.035, 11.908, 9.777], [7.755, 6.881, 1.171], [12.046, 13.678, 5.952], [7.733, 5.45, 8.592], [8.86, 9.166, 12.288], [9.585, 7.038, 4.988], [13.594, 11.002, 12.696], [6.693, 1.884, 6.287], [14.143, 7.36, 5.877], [1.3, 1.289, 2.229], [1.661, 3.926, 11.296], [4.611, 7.723, 14.732], [7.496, 5.761, 12.363]]}}, "run_times": ["melt and quench on a learned NEP in LAMMPS, and an anneal on PET-MAD-S 1.6, 6 runs (100 atoms): 803 to 1,059 s each on 4 vCPUs (Intel Xeon).", "r²SCAN+rVV10 relaxation in VASP, 6 runs (100 atoms): 669 to 1,993 s each on 16 vCPUs (AMD EPYC).", "r²SCAN response to a field in VASP, with no result, 2 runs: 151 to 11,154 s each on 16 vCPUs (AMD EPYC).", "r²SCAN+rVV10 elastic constants in VASP, 6 runs (100 atoms): 903 to 1,572 s each on 16 vCPUs (AMD EPYC, Intel Xeon).", "HSE06 levels in VASP, 4 runs (100 atoms): 135 to 190 s each on 16 vCPUs (AMD EPYC, Intel Xeon).", "r²SCAN optical spectrum in VASP, 4 runs (100 atoms): 480 to 791 s each on 16 vCPUs (AMD EPYC, Intel Xeon).", "r²SCAN response to a field in VASP, 2 runs (100 atoms): 4,506 to 9,052 s each on 16 vCPUs (AMD EPYC).", "r²SCAN+rVV10 force constants in VASP (100 atoms): 1,044 s on 16 vCPUs (AMD EPYC)."]}